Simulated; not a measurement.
{"formula": "Cs2TlRhBr6", "space_group": "Fm-3m", "property": "band gap", "method": {"name": "HSE06, without phonons or spin–orbit coupling, but for the values that name the coupling", "program": "dft", "known_error": "In our tests on 13 compounds of Ru, Rh or Os without moments, to which it gave under 2.3 eV, HSE06's gap was always wider than the measured one, by 0.35 eV on average."}, "notes": ["HSE06's band edges were sought on its k-mesh, at points where the ground state's bands lie at or near their edges, and where its own levels pointed to a narrower gap. So a place that symmetry doesn't fix is usually taken from those bands, and is only rough.", "The change that spin–orbit coupling makes to the gap is from HSE06 made self-consistent with it.", "In our tests on five halides of Tl or Pb, HSE06's gap with the coupling was 0.4 to 1.0 eV narrower than the measured one.", "Coordinates of k are in the reciprocal axes of the conventional cell."], "values": {"band_gap_eV": 2.06, "gap_type": "indirect, but nearly direct", "valence_top_at": "L", "conduction_bottom_at": "near k = (0.5, 0.5, 0.06)", "least_direct_gap_eV": 2.08, "least_direct_gap_at": "L", "band_gap_with_spin_orbit_eV": 1.87, "gap_type_with_spin_orbit": "direct, or nearly so", "least_direct_gap_with_spin_orbit_eV": 1.87}, "structure": {"cell": {"a": 11.058}, "sites": [["Cs", "8c", 0.25, 0.25, 0.25], ["Tl", "4a", 0, 0, 0], ["Rh", "4b", 0.5, 0.5, 0.5], ["Br", "24e", 0.2742, 0, 0]], "relaxed_in": "r²SCAN+rVV10", "starting_structure": "a calculated one from the Alexandria database"}, "ground_state": {"method": "r²SCAN+rVV10", "program": "dft", "energy_above_hull_meV_per_atom": 13, "band_gap_eV": 1.59, "band_gap_with_spin_orbit_eV": 1.35, "magnetic_order": "none"}, "notes_on_the_results": {"notes": ["At their nearest, the two edges' k-points lie 0.25 Å⁻¹ apart."]}, "run_times": {"this_property": ["HSE06 single point with band energies, 2 runs (10 atoms): 9 s (16 k-points, bands at 2 k-points) and 20 s (3×3×3 k-mesh, bands at 4 k-points) on 16 vCPUs (Intel Xeon).", "HSE06+SOC single point with band energies (10 atoms, 16 k-points, bands at 2 k-points): 72 s on 16 vCPUs (Intel Xeon).", "Together these used 27 vCPU-minutes."]}}